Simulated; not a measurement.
{"formula": "Mg2FeH6", "space_group": "Fm-3m", "property": "band gap's change with temperature", "method": {"name": "the non-adiabatic theory of Allen, Heine and Cardona, with r²SCAN's electrons and harmonic phonons from displaced atoms in a supercell, and a learned potential's thermal expansion", "program": "VASP 6.6.1, with our DFT code for the Born charges, the electronic permittivity and the expansion's effect on the gap; UPET 0.3.1 for the learned potentials; phonopy 4.13.0 to test the phonons; and our own scripts for the force constants, the longest polar waves, Fröhlich's estimate and the expansion", "known_error": "In our tests on tetrahedral group IV, III–V and II–VI semiconductors, 12 slopes near 300 K were typically 12% off measurement, mostly too gentle, and 15 zero-point shifts 40% off (most against the values in Miglio et al., arXiv:2011.12765), mostly too large in size, but other crystals may err far more: in LiH the method missed nearly all of the gap's measured fall from 0 to 300 K."}, "notes": ["Each shift, and each change of the cell, is from the static crystal, whose atoms are at rest. A band edge's shift is positive upward in energy. The edges' wave vectors are the ground state's, and a real or warm crystal may order its valleys otherwise. Excitons, spin–orbit coupling and the phonons' anharmonicity are left out.", "The thermal expansion is by the quasi-harmonic approximation to first order, in the learned potential PET-OMAD, on a structure that the potential relaxed and DFT didn't. Its strains are put on the cell that is given, and DFT gives their effect on the gap.", "Such potentials' expansions are typically 10 to 20% off measurement, and sometimes far more.", "The phonons were calculated in one supercell, of 144 atoms and with one wave vector for its electrons, and interpolated to a mesh of 24×24×24, with a correction for longer polar waves.", "A broadening of the levels by 20 meV leaves the polar phonons' part of the slope unsure by about 20%, and usually too steep.", "Fröhlich's binding, αħω, is what the field of the polar phonons alone would give a carrier at its band edge, and is only for comparison. Its mass is the square of the mean of √m over directions and over the edge's bands, a polar phonon's energy from the edge.", "The gap at 300 K is the ground state's gap plus the shift, so it has that gap's error.", "The remaining notes are on the crystal's structure and ground state.", "The gap in r²SCAN is typically 20 to 30% too narrow, by our tests."], "caution": "Some of these results are doubtful; see the notes after them.", "values": {"slope_at_300_K_meV_per_K": -0.61, "zero_point_shift_meV": -521, "shift_at_300_K_meV": -613, "change_from_0_to_300_K_meV": -92, "band_gap_at_300_K_in_r²SCAN_eV": 1.86, "by_vibrations_at_a_fixed_lattice": {"slope_at_300_K_meV_per_K": -0.53, "zero_point_shift_meV": -484, "shift_at_300_K_meV": -562}, "by_thermal_expansion": {"slope_at_300_K_meV_per_K": -0.08, "zero_point_shift_meV": -37, "shift_at_300_K_meV": -51}, "valence_edge_at_a_fixed_lattice": {"at": "W", "slope_at_300_K_meV_per_K": 0.41, "zero_point_shift_meV": 352, "shift_at_300_K_meV": 412}, "conduction_edge_at_a_fixed_lattice": {"at": "X", "slope_at_300_K_meV_per_K": -0.12, "zero_point_shift_meV": -132, "shift_at_300_K_meV": -150}, "frohlich_coupling": {"hole": 7.8, "electron": 2.4}, "frohlich_binding_meV": {"hole": 409, "electron": 127}, "frohlich_mass_m_e": {"hole": 10, "electron": 1.0}, "mean_electronic_permittivity": 4.8, "mean_static_permittivity": 16.3, "mean_polar_phonon_meV": 52, "mean_phonon_meV": 106, "rms_displacement_along_one_axis_pm": {"H": {"0 K": 14.3, "300 K": 16.2}, "Mg": {"0 K": 5.8, "300 K": 9.1}, "Fe": {"0 K": 3.8, "300 K": 6.3}}, "volume_change_in_a_learned_potential_percent": {"0 K": 4.33, "300 K": 5.97}}, "structure": {"cell": {"a": 6.359}, "sites": [["Mg", "8c", 0.25, 0.25, 0.25], ["Fe", "4a", 0, 0, 0], ["H", "24e", 0.243, 0, 0]], "relaxed_in": "r²SCAN", "starting_structure": "a measured one, of the deuterated compound, from the Crystallography Open Database"}, "ground_state": {"method": "r²SCAN", "program": "our DFT code", "energy_above_hull_meV_per_atom": 0, "band_gap_eV": 2.48, "magnetic_order": "none"}, "notes_on_the_results": {"notes": ["A second learned potential, PET-MAD, gives its own expansion, likewise of a structure that it relaxed, which moves the gap by −27 meV at 0 K and −37 meV at 300 K, with a slope of −0.056 meV/K.", "Halving that mesh moves the shifts at 0 and 300 K by 6 and 14 meV, and the slope by 0.06 meV/K.", "Another valley lies close to the valence edge, and may shift differently.", "A hole couples so strongly that it may well trap itself, which this theory leaves out.", "In VASP's runs for the vibrations, the gap between the wave vectors of the ground state's edges is 2.44 eV before any shift."]}, "run_times": {"this_property": ["Our DFT code, r²SCAN single point, 8 runs (9 atoms): from 4 s (6×6×6 k-mesh) to 4 s (9×9×9 k-mesh) on 4 vCPUs (AMD EPYC), summing to 32 s.", "Our DFT code, r²SCAN DFPT permittivity and Born charges with their ground state (9 atoms, 6×6×6 k-mesh, further k-points of its own for the field's response): 14 s on 4 vCPUs (AMD EPYC).", "The learned potential PET-OMAD, relaxation, and quasi-harmonic phonons in supercells (9-atom unit cell): 26 s on 4 vCPUs (Intel Xeon).", "Our DFT code, r²SCAN single point with band energies, 9 runs (9 atoms, 5×5×5 k-mesh): from 4 s to 5 s (both of those: bands at 33 k-points) on 4 vCPUs (AMD EPYC), summing to 38 s.", "The learned potential PET-MAD, relaxation, and quasi-harmonic phonons in supercells (9-atom unit cell): 40 s on 4 vCPUs (Intel Xeon)."]}}